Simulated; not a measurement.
{"formula": "Mn2BrCl5", "space_group": "Amm2", "property": "relaxed structure and formation energy", "method": {"name": "r²SCAN+U+rVV10 (U = 1.7 eV on Mn)", "program": "dft", "known_error": "On oxides and halides with a U in our tests, it missed measured formation enthalpies by 0.03 eV per atom and volumes by 2% on average. Its competing phases and elements may have used any of our builds. Put on one zero, their energies agreed within 0.13 meV per atom in nine of ten, but about one magnetic run in fifty ended in another state."}, "notes": ["DFT took every step of the relaxation. No distortion of lower symmetry was looked for, except any that an order of spins or orbitals brings, so the crystal may be unstable against one.", "The hull is built from a list of measured and predicted phases of these elements, in the same method. Most of those were relaxed by a learned potential and then loosely by DFT, which in a few left the potential's cell as it was.", "The energies of the metals with a U, and of O₂, F₂ and Cl₂, each have a shift that is fitted to measured formation enthalpies.", "The states at the Fermi level are averaged over about 0.1 eV.", "A label such as Cl1 counts that element's sites, in the structure's order.", "The formation energy is relative to Mn's fitted energy, solid Br₂ and Cl₂'s fitted energy.", "Our list of phases has no other structure of this formula, so none was compared.", "r²SCAN+U+rVV10 can choose the wrong magnetic order, or give one to a crystal that really has none."], "caution": "Some of these results are doubtful; see the notes after them.", "structure": {"cell": {"a": 6.047, "b": 10.461, "c": 6.124}, "sites": [["Mn", "4c", 0.2523, 0, 0], ["Br", "2a", 0, 0, 0.3346], ["Cl", "2b", 0.5, 0, 0.6921], ["Cl", "4d", 0, 0.1555, 0.8537], ["Cl", "4e", 0.5, 0.1561, 0.152]], "relaxed_in": "r²SCAN+U+rVV10 (U = 1.7 eV on Mn)", "before_relaxation": {"source": "a calculated one from the Open Quantum Materials Database", "space_group": "Amm2", "cell": {"a": 5.916, "b": 11.108, "c": 6.499}, "sites": [["Mn", "4c", 0.2508, 0, 0], ["Br", "2a", 0, 0, 0.315], ["Cl", "2b", 0.5, 0, 0.7101], ["Cl", "4d", 0, 0.1459, 0.861], ["Cl", "4e", 0.5, 0.1463, 0.1413]]}}, "values": {"formation_energy_eV_per_atom": -1.105, "energy_above_hull_meV_per_atom": 140, "band_gap_eV": 0.0, "states_at_fermi_level_per_eV_per_atom": 0.59, "unenhanced_sommerfeld_coefficient_mJ_per_K2_per_mol_of_atoms": 1.39, "density_g_per_cm3": 3.15, "volume_Å3_per_atom": 24.21, "magnetic_order": "ferromagnetic", "kind_of_order_is_decided_in_this_method": false, "net_moment_μB_per_formula_unit": 8.0, "dimensions_of_bonding": 1, "is_polar": true, "nearest_neighbours_Å": {"Mn–Cl": 2.4, "Mn–Br": 2.55}, "neighbours": {"Mn": "5 Cl (4 at 2.40 and 1 at 2.41 Å), 1 Br at 2.55 Å and 2 Mn at 3.00 and 3.05 Å [MnCl₅Br octahedron, angles 85 to 96°]", "Br": "2 Mn at 2.55 Å (73° apart)", "Cl1": "2 Mn at 2.41 Å (77° apart)", "Cl2": "2 Mn at 2.40 Å (79° apart)", "Cl3": "2 Mn at 2.40 Å (77° apart)"}, "lowest_mixture_of_other_formulas": [{"formula": "MnCl2", "space_group": "R-3m", "share_of_atoms": 0.75, "formation_energy_eV_per_atom": -1.635, "structure_is_from": "the Materials Project"}, {"formula": "BrCl", "space_group": "Cmcm", "share_of_atoms": 0.25, "formation_energy_eV_per_atom": -0.076, "structure_is_from": "the Materials Project"}], "energy_above_that_mixture_meV_per_atom": 140, "lower_form_from_a_second_start": {"space_group": "P1", "cell": {"a": 6.094, "b": 6.104, "c": 6.165, "alpha": 93.15, "beta": 118.48, "gamma": 93.13}, "sites": [["Mn", "1a", 0, 0, 0], ["Mn", "1a", 0.0014, 0.4958, 0.9997], ["Br", "1a", 0.3339, 0.7437, 0.3285], ["Cl", "1a", 0.0177, 0.7739, 0.7048], ["Cl", "1a", 0.2981, 0.2651, 0.9978], ["Cl", "1a", 0.694, 0.2531, 0.6968], ["Cl", "1a", 0.7091, 0.7311, 0.0064], ["Cl", "1a", 0.987, 0.2237, 0.2999]]}}, "notes_on_the_results": {"notes": ["A second start reached a lower form with another magnetic state, so the kind of order isn't decided.", "Through its 1 Br and 5 Cl, Mn shares faces with 2 Mn.", "The strongest bonds, judged by their lengths, form chains, and the shortest contact between those is Br–Cl at 3.57 Å.", "Started from a learned potential's guess instead, DFT relaxes the crystal into another form, with space group P1 and 25.05 Å³ per atom, which is 34 meV per atom lower, and which the energy above the hull doesn't count. That form is antiferromagnetic, with moments of up to 3.79 μB within atomic spheres.", "Neighbours in that form: Mn1 has 5 Cl at 2.27 to 2.58 Å, 1 Br at 2.73 Å and 2 Mn at 3.03 and 3.08 Å [MnCl₅Br octahedron, uneven bonds, angles 81 to 100°]. Mn2 has 5 Cl at 2.29 to 2.59 Å, 1 Br at 2.43 Å and 2 Mn at 3.03 and 3.08 Å [MnCl₅Br octahedron, uneven bonds, angles 81 to 99°]. Br has 2 Mn at 2.43 and 2.73 Å (73° apart). Cl1, Cl3 and Cl5 have 2 Mn (1 at 2.27 to 2.29 and 1 at 2.58 to 2.59 Å) (77 to 78° apart). Cl2 and Cl4 have 2 Mn at 2.36 to 2.37 Å (80 to 81° apart).", "In that form the strongest bonds, judged by their lengths, form chains, and the shortest contact between those is Br–Cl at 3.66 Å.", "The other values and the later notes are of the crystal, and not of that form.", "Occupations of the d shells' natural orbitals, out of 1 for each spin, with U = 1.7 eV on Mn: Mn, majority 1.00 × 3, 0.86, 0.84 and minority 0.18 × 2, 0.05 × 3.", "The electrons with a U may settle in several states, and this is the lowest that a search found in this cell.", "The crystal comes out as a metal with its U, which suits insulators: a U favours moments, and an order of charges or orbitals that would open a gap can be missed."]}, "run_times": {"relaxation_and_ground_state": ["The learned potential PET-OMat, first guess at the structure, which DFT may not use (8 atoms): 11 s on 4 vCPUs (AMD EPYC).", "r²SCAN+U+rVV10 single point, 29 runs (8 atoms, spin-polarised): from 9 s (3×3×3 k-mesh, light settings) to 39 s (216 k-points, light settings) on 4 vCPUs (Intel Xeon), summing to 12 min.", "r²SCAN+U+rVV10 single point, 28 runs (spin-polarised): from 5 s (16 atoms, 18 k-points, light settings) to 48 s (32 atoms, 40 k-points, light settings) on 16 vCPUs, summing to 7.7 min.", "r²SCAN+U+rVV10 search for the lowest filling of the orbitals, 6 runs (spin-polarised, light settings): from 24 s (8 atoms, 3×3×3 k-mesh) to 3.2 min (8 atoms, 12 k-points) on 4 vCPUs (Intel Xeon), summing to 6.3 min.", "r²SCAN+U+rVV10 relaxation, 15 runs (spin-polarised): from 13 s (8 atoms, 96 k-points, 2 steps) to 2.9 min (32 atoms, 112 k-points, 5 steps) on 16 vCPUs, summing to 12 min.", "r²SCAN+U+rVV10 single point (16 atoms, 108 k-points, spin-polarised, light settings): 36 s on 16 vCPUs (Intel Xeon).", "r²SCAN+U+rVV10 single point with band energies, 2 runs (8 atoms, 448 k-points, spin-polarised): 28 s (bands at 9 k-points) and 31 s (bands at 211 k-points) on 16 vCPUs (Intel Xeon).", "Together these used 6.8 vCPU-hours."]}}